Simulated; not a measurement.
{"formula": "RbPSeS2", "space_group": "Immm", "property": "lattice thermal conductivity", "of": {"temperature_K": 600}, "method": {"name": "the phonons' Boltzmann equation with three-phonon, four-phonon and isotope scattering, and wave-like tunnelling between branches, on forces from r²SCAN+rVV10", "program": "The DFT code, phono3py 4.13 and FourPhonon 1.3, with our own scripts for the force constants", "known_error": "In our tests near 300 K, some in PBEsol, crystals that were too anharmonic for this method or had imaginary modes came out at 0.3 to 4 times the measured value."}, "notes": ["The crystal is taken as perfectly ordered, and any mixing of its elements on one kind of site, as in a solid solution, would usually lower the conductivity, and greatly if their masses differ widely.", "Wavevectors q are in the reciprocal axes of the conventional cell.", "The remaining notes are on the crystal's structure and ground state.", "The gap in r²SCAN+rVV10 is typically 20 to 30% too narrow, by our tests."], "caution": "Some of these results are doubtful; see the notes after them.", "values": {"conductivity_W_per_m_K": null}, "structure": {"cell": {"a": 7.034, "b": 8.296, "c": 9.46}, "sites": [["Rb", "4g", 0, 0.2628, 0], ["P", "4i", 0, 0, 0.3344], ["Se", "4h", 0, 0.2039, 0.5], ["S", "8m", 0.2417, 0, 0.2273]], "relaxed_in": "r²SCAN+rVV10", "starting_structure": "a calculated one, made by putting other elements into a structure from the Materials Project or the Crystallography Open Database and relaxing it with the learned potential PET-OMat"}, "ground_state": {"method": "r²SCAN+rVV10", "program": "dft", "energy_above_hull_meV_per_atom": 7, "magnetic_order": "none"}, "notes_on_the_results": {"notes": ["The conductivity isn't settled, since at 600 K the calculated widths of its phonons are on average 17.3% of their frequencies, counting none as over 100%, and we trust this perturbation theory only up to 8%. Without four-phonon scattering, whose calculated rates are unsure once they are so high, the mean width would be 9.6%. The fitted force constants give no imaginary phonon.", "The solution itself came to 0.41 W/(m K), as a mean over directions. That and the figures below may be far off, and count as no values. In our tests, crystals that were too anharmonic mostly came out at 0.4 to 0.9 times their measured conductivities, but CuI at 4 times. The force constants were fitted to the forces in 128 randomly displaced supercells, with Born charges found by perturbation theory with r²SCAN.", "By direction, the solution came to 0.61 W/(m K) along a, 0.23 along b and 0.40 along c.", "The heat capacity is 1.45 MJ/(m³ K). In displacements as large as classical thermal motion's, the cubic forces are 27% of the harmonic ones. The strongest bonds set that figure, which says little of a loosely held atom. Over all the modes, most of which carry little heat, the phonons' widths are on average 17.3% of their frequencies, and would be 9.6% without four-phonon scattering. Four-phonon collisions make 42% of the scattering of those that carry the heat.", "Half of the heat is carried by phonons below 30 cm⁻¹, and nine tenths below 301, in a spectrum that reaches 679 and whose widest gap runs from 327 to 423. Half is carried by free paths of over 2.9 nm, in modes that hold 1.2% of the heat capacity. Half is carried by phonons that are faster than 1.9 km/s, and half by those that live longer than 1.4 ps. These medians follow whichever modes still carry the heat, so more scattering can raise them. Those figures are of the mean over directions. In the worst one, half of the heat is carried by modes that hold 0.18% of the heat capacity, and the carriers' velocities have a median component that way of 1.1 km/s, and their lifetimes a median of 3.8 ps. In the best, those are 1.2%, 1.9 km/s and 0.98 ps.", "By frequency, in steps of 100 cm⁻¹ from zero, the shares of the heat are 87, 2, 0, 3, 1 and 5%, with 2% above 600. By branch, counted from the lowest at each wavevector, the first 6 carry 16, 28, 26, 7, 4 and 2%, and the other 24 together 17%.", "These are the 8 modes with the largest shares of the heat on this mesh of 882 wavevectors, each with its number of equivalent wavevectors, its frequency, speed and lifetime, and their joint share: branch 2 at q = (0, 1/7, 1/7), ×4, 11 cm⁻¹, 1.4 km/s, 40 ps, 3.8%; branch 3 at q = (1/9, 0, 0), ×2, 20 cm⁻¹, 3.7 km/s, 9.5 ps, 3.5%; branch 3 at q = (0, 0, 1/7), ×2, 16 cm⁻¹, 3.1 km/s, 13 ps, 3.3%; branch 3 at q = (1/9, 0, 1/7), ×4, 22 cm⁻¹, 3.2 km/s, 5.2 ps, 2.5%; branch 2 at q = (1/9, 0, 1/7), ×4, 16 cm⁻¹, 2.2 km/s, 10 ps, 2.4%; branch 3 at q = (0, 1/7, 0), ×2, 14 cm⁻¹, 2.4 km/s, 13 ps, 2.4%; branch 3 at q = (1/9, 1/7, 0), ×4, 22 cm⁻¹, 3.3 km/s, 3.9 ps, 2.1%; branch 2 at q = (1/9, 1/7, 0), ×4, 14 cm⁻¹, 1.9 km/s, 11 ps, 2.0%. The modes nearest Γ also stand for the longer waves that the mesh misses, so their shares, and those of the lowest frequencies, depend on the mesh. The four-phonon rates are sampled at random, so the lifetime and share of a mode that is scattered mostly that way can be far off.", "It would be 91% higher without four-phonon scattering, the same with one isotope of each element, and 1% lower by relaxation times, which treat every collision as resisting the flow. The rise without four-phonon scattering is more than those collisions' share suggests, partly since it rests on modes with little other scattering, which are sampled coarsely. Tunnelling between modes gives 44% of it, or 0.18 W/(m K), which is left out of the shares of the heat above. Our own correction for the longest sound waves, which phono3py's mesh samples poorly, gives 6% of the conductivity. In grains of 100 nm, whose walls scatter every phonon, it is 0.39 W/(m K), or 95% as much. That includes 0.18 W/(m K) of tunnelling, which was calculated again with the walls' scattering added to the modes' widths. Of the heat in those grains, tunnelling aside, half is carried below 34 cm⁻¹ and nine tenths below 305, and the lowest three branches carry 67%. With tunnelling, the conductivity within such a grain is 0.59 W/(m K) along a, 0.21 along b and 0.38 along c. Tunnelling isn't calculated again for the mean values without four-phonon scattering and with one isotope of each element, but is held at 0.18 W/(m K).", "By the fitted force constants, the lowest optical mode at Γ is 43 cm⁻¹, with 62% of its kinetic energy on Rb, 19% on S and 14% on Se; and the lowest mode of the waves that double the cell, at the zone-boundary point q = (0, 0, 1), is 20 cm⁻¹, moving the atoms mostly along a, with 46% of its kinetic energy on Se, 39% on Rb and 13% on S. Under 40 cm⁻¹ the fit can be off by tens of cm⁻¹, and can hide a weak instability. A mode can be low because its atoms are heavy, so these shares needn't show which atom is held most loosely.", "At 600 K its phonons are strongly damped. Heat then also shifts their frequencies, which is left out, and can change the value by a third or more.", "A separate calculation of its harmonic spectrum, by frozen waves, found no imaginary mode at its own wavevectors."]}, "run_times": {"this_property": ["Drawing of randomly displaced supercells: 1 s on 4 vCPUs (AMD EPYC).", "r²SCAN+rVV10 single point, 132 runs: from 9 s (30 atoms, 2×2×2 k-mesh) to 34 s (30 atoms, 32 k-points) on 16 vCPUs (Intel Xeon), summing to 36 min.", "r²SCAN DFPT permittivity and Born charges with their ground state (10 atoms, 72 k-points, further k-points of its own for the field's response): 19 s on 16 vCPUs (Intel Xeon).", "phono3py and FourPhonon, phonon Boltzmann transport with three-phonon scattering and randomly sampled four-phonon processes, after a fit of force constants to given forces (10 atoms, 882 three-phonon q-points): 2.6 min on 16 vCPUs (AMD EPYC).", "Together these used 10 vCPU-hours."]}}